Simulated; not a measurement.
{"formula": "HgAl2Se4", "space_group": "I-4", "property": "point defect", "of": {"defect": "Se vacancy"}, "method": {"name": "HSE06 supercell at one k-point, with the atoms held where r²SCAN left them after a search in PBEsol, and corrected for its size", "program": "VASP 6.6.1, with our DFT code for the band gap and the permittivities, and pydefect 0.10.1 for the correction", "known_error": "Seven anion vacancies' levels were 0.5 eV from measured ones on average."}, "notes": ["Charges from +2 to −2 were calculated, in a supercell of 56 atoms whose images lie 11.6 Å apart. There, at one mean-value k-point, away from Γ, VASP relaxed 15 defect structures with PBEsol, and then, with r²SCAN, the best at each charge that the defect held. A relaxation stops, often at its first step in the second functional, once it is predicted to gain under 4 meV more in the first or 8 meV in the second, and that gain is counted. One that runs out of steps may have up to 50 meV left. The size correction (after Kumagai and Oba) uses a static permittivity of 10.0 to 11.5 by axis.", "Only the nearest neighbours are listed, so longer bonds may be left out.", "The remaining notes are on the crystal's structure and ground state.", "The gap in r²SCAN is typically 20 to 30% too narrow, by our tests.", "With spin–orbit coupling a gap in r²SCAN is usually too narrow, so it needn't be nearer the real one than the gap without."], "caution": "Some of these results are doubtful; see the notes after them.", "values": {"host_band_gap_eV": 2.41, "stable_charges": [2, 0, -1], "transition_levels": [{"charges": "+2/0", "above_valence_band_eV": 1.23, "below_conduction_band_eV": 1.18}, {"charges": "0/-1", "above_valence_band_eV": 2.23, "below_conduction_band_eV": 0.18}]}, "structure": {"cell": {"a": 5.811, "c": 10.819}, "sites": [["Hg", "2a", 0, 0, 0], ["Al", "2b", 0, 0, 0.5], ["Al", "2c", 0, 0.5, 0.25], ["Se", "8g", 0.2279, 0.2307, 0.6377]], "relaxed_in": "r²SCAN", "starting_structure": "a measured one from the Crystallography Open Database"}, "ground_state": {"method": "r²SCAN", "program": "our DFT code", "energy_above_hull_meV_per_atom": 0, "magnetic_order": "none"}, "notes_on_the_results": {"notes": ["VASP then ran HSE06 on five of the defect's structures and on the perfect cell, with the atoms held. Those are the states that were stable in r²SCAN or might become so, and the hybrid hasn't tested any other charge. The valence-band top is the perfect cell's highest level, moved by r²SCAN's step from its k-point to the true top, and the gap of 2.4 eV is HSE06's by our DFT code. These values leave out spin–orbit coupling, which narrows the ground state's gap by 0.12 eV.", "As the Fermi level rises through the gap, the defect's charge goes from +2 to 0, then −1. (+2/0) lies 1.23 eV above the valence-band top and 1.18 eV below the conduction-band bottom. It takes more than one electron at once (negative U), and there the charge +1 lies 0.71 eV higher. (0/−1) lies 2.23 eV above the valence-band top and 0.18 eV below the conduction-band bottom.", "Counting from the valence-band top, the study from r²SCAN's energies, in the same gap, has (+2/0) at 1.05 eV; (0/−1) at 2.15 eV.", "At a charge of +2, its 2 nearest Al (at first 2.40 Å away) move about 0.75 Å outwards, and its nearest Hg (at first 2.68 Å away) moves about 0.6 Å outwards. At a charge of 0, one Hg atom nearby moves 1.6 Å towards the site, and then has 2 Al at 2.75 to 3.10 Å and 2 Se at 2.91 to 3.25 Å. At a charge of −1, with one unpaired electron and 66% of the atoms' spin on one Hg, two Al and one Se, one Hg atom nearby moves 1.9 Å towards the site, and then has 2 Al at 2.67 Å and 1 Se at 3.09 Å.", "HSE06 often makes so wide a gap too narrow, by a few tenths of an eV or, in the widest, by over 2 eV, so levels may lie further from one edge or both than is given, and one just inside the true gap may be missed.", "The remaining notes are on the crystal's structure and ground state.", "Learned potentials relaxed some other structures of this formula and put them higher, and DFT didn't calculate them, so one may still be lower."]}, "run_times": {"this_property": ["Our DFT code, r²SCAN single point (7 atoms, 4×4×4 k-mesh): 8 s on 4 vCPUs (Intel Xeon).", "Our DFT code, HSE06 single point with band energies (7 atoms, 4×4×4 k-mesh, bands at 1 k-point): 36 s on 16 vCPUs (Intel Xeon).", "Our DFT code, r²SCAN single point with band energies (7 atoms, 5×5×5 k-mesh, bands at 4 k-points): 9 s on 4 vCPUs (Intel Xeon).", "Our DFT code, r²SCAN DFPT Γ-point phonons, permittivity and Born charges with their ground state (7 atoms, 75 k-points, 7×7×7 k-mesh for the density and further k-points of its own for the field's response): 49 s on 16 vCPUs (AMD EPYC).", "pydefect, finite-size charge corrections, 23 runs: 2 to 3 s each on 4 vCPUs, summing to 51 s.", "Its runs, timed or not, include those on the perfect crystal, and the semilocal search for the defect's structures."]}}